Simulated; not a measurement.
{"subject": "InSb with C on 1.56% of the Sb sites (2.3×10²⁰ cm⁻³)", "series": ["Dopants on 1.56% of the Sb sites of InSb (2.3×10²⁰ cm⁻³)", "C on Sb in InSb"], "host": {"name": "InSb", "space_group": "F-43m", "conventional_vectors_ang": {"a": [6.521, 0.0, 0.0], "b": [0.0, 6.521, 0.0], "c": [0.0, 0.0, 6.521]}, "about": "Its lattice was relaxed beforehand in our DFT code, with r²SCAN+rVV10.", "conduction_edge_at": "Γ", "valence_edge_at": "Γ"}, "cell": {"about": "One neutral dopant in a periodic cell with the undoped lattice, so the dopants form an ordered array, all of them substitutional, with no pairs, clusters or compensating defects. It doesn't show whether so much can be dissolved, or how much of it would be active in a real sample. In particular, one neutral dopant can't form a negative DX centre by taking another's electron.", "formula": "In64Sb63C", "nearest_dopants_apart_ang": 18.4, "vectors_ang": [[0.0, 13.041, 13.041], [13.041, 0.0, 13.041], [13.041, 13.041, 0.0]]}, "structure": {"method": "r²SCAN in VASP 6.6.1 (our patched build), on a k-mesh of 3×3×3, through Γ, with our own optimiser. PBEsol first relaxed 6 starts with no symmetry in a cell of 64 atoms: the dopant on its site, with its neighbours moved out or in, with a bond broken in either of two ways, and shaken. r²SCAN then relaxed the lowest few there, each with the symmetry that it nearly had, and the best once more with no symmetry and a bond stretched. The lowest, and up to three others that might be lower at this concentration, were then relaxed in this cell. A form with less symmetry is taken only if it's lower by about 0.03 eV. In r²SCAN, a dopant whose valence differs from the replaced atom's began with a moment, and unless one is given lost it, or was lower without it. A hybrid's own relaxation, which wasn't run, might trap a carrier that this leaves free.", "site": "Sb site, beside 4 In", "point_group": "-43m", "keeps_the_site's_symmetry": true, "dopant's_move_ang": 0.0, "bonds_ang": ["In 2.260", "In 2.260", "In 2.260", "In 2.260"], "the_replaced_atom's_bonds_ang": ["In 2.824", "In 2.824", "In 2.824", "In 2.824"], "atoms_near_the_dopant_ang": ["C 0.000 0.000 0.000", "In 1.305 1.305 -1.305", "In -1.305 -1.305 -1.305", "In 1.305 -1.305 1.305", "In -1.305 1.305 1.305"]}, "lattice_strain": {"method": "r²SCAN in VASP 6.6.1 (our patched build): the doped cell's stress, less the undoped cell's and corrected for the plane waves' cutoff and the forces left on its atoms, over the host's stiffness. This is the strain that would free the cell, to first order, averaged over the dopant's orientations. It includes the free carriers' own effect. The bands below are at the undoped lattice, and the gap's further change is the undoped host's under this strain, in r²SCAN.", "known_error": "Against measured lattices, for 17 dopants in Si, Ge, diamond, GaAs, GaSb and two oxides, the median error in the strain over the dopants' density was 0.25 Å³, or 9%, with every sign right, which passed our check. In those oxides, Nb's in SrTiO₃ was 1% too large, and Sn's in In₂O₃ 37% too small. It has no layered host.", "mean_linear_strain_percent": -0.38, "linear_strain_over_the_dopants'_density_ang3": -16.84, "gap's_further_change_eV": 0.069}, "bands": {"method": "Each method is a self-consistent run in VASP 6.6.1 (our patched build) on the structure above, with a Gaussian smearing of 0.08 eV and no spin–orbit coupling. Our own script unfolds its orbitals by projecting them on the host's Bloch states. A doped cell's band edge is where most of the weight of the host's edge state has gone, so the dopant's own states may lie in the gap beyond it. Where the dopant splits degenerate states, an edge or valley is the mean of those that fold onto one k-point of the cell. Changes are from the same cell with no dopant, and an edge's own shift is against the mean potential at the cores of the host's atoms beyond the dopant's neighbours. A share on an atom is that of the weight within all the atoms' spheres. Carriers count as free where over half of their orbital (or 35%, if that gives a whole number of them) lies on the host's few states nearest the edge, or nearly all on its nearest dozen, and the edge itself holds some. Two filled orbitals that share one such state evenly count as one. The plane waves reach 430 eV, with the PAW files C_GW, In_d_GW and Sb_GW. The undoped host's Fermi surface for that many carriers comes from fine k-meshes of its primitive cell, in the same method, at 0 K, and gives the rigid bands' values. The unfolded band's shift and slope at 4 pairs of k-points then give the values with the dopant, and those with the same carriers in a uniform background in its place. Those points lie away from the array's Bragg planes, on HSE06's surface for the nearest of 0.5, 1, 2 or 3 carriers in the cell. An ordered array also slows an orbital just by mixing in the host's states that it folds nearby, as a random alloy wouldn't. So the slope is divided by that which the same mixture of up to 14 of the nearest would have in the rigid bands. The Fermi level and the edges keep the array's repulsion between those states, except among nearly level ones, whose mean is taken. The optical mass is ne²/ε₀ωp², with ωp unscreened, so a measured plasma edge lies lower by about √ε∞. It has no enhancement by phonons. None of these functionals has the carriers' dynamical screening, which narrows a real doped crystal's gap, and only the hybrid has part of their exchange. The absorption edge is the lowest vertical transition that the carriers don't block, whether or not it's allowed, with no excitons or band tails. The band that holds no carriers is taken to shift as its edge does. The array folds host states near the valence edge onto each other, and the dopant's self-consistent potential mixes them. The scattering potential is the root-mean-square matrix element between those that first become nearly level, about 0.18 eV from the edge and 0.42 Å⁻¹ apart, times the cell's volume. Where a second band is nearly level at the same wavevector, the mean includes the element with it too, which may be zero by symmetry. In the Born approximation the rate of scattering between them goes as its square. It isn't a mobility, and says nothing of scattering between other states. It's left out where the dopant mixes them strongly with further levels.", "known_error": "The masses missed our check against measured plasma energies: for 10 pairs of host and dopant, HSE06's median error was 32%, and the meta-GGAs' 19 to 34%. In HSE06, Mo in In₂O₃ got no mass, and counts as a miss. P in Ge was within 1%, Sn in In₂O₃ about 10% too light, C in GaAs 45% too heavy, and Nb in SrTiO₃ 65% too light. Two labs' masses for Al in ZnO themselves differ by a factor of 1.8. The rise of the absorption edge, or of the Fermi level over the valence edge, missed our check: for 10 donors in oxides and GaN, HSE06's was always above the measured one, by a median of 0.24 eV, or 82%, and the meta-GGAs' by 0.23 to 0.29 eV. It had the right order in 39 of the 41 pairs of one lab's samples that differ by over 0.05 eV. The gap's narrowing by carriers missed our check: for Si in β-Ga₂O₃ and Zn in GaAs, HSE06 gave only about 12% of that inferred from measurements, and the meta-GGAs about 5%. In our tests on F in ZnO and Al in Si, a cutoff of 620 eV with finer grids moved the meta-GGAs' change of gap, Fermi level and mass by at most 1%. For Al in 54 atoms of Si, a finer k-mesh moved HSE06's by 3%, 1% and under 1%. The array's shape matters. For 147 dopants in two shapes of cell, scaled to one concentration, r²SCAN's change of gap differed by a median of 0.012 eV (28% of it), and for one in ten by over 0.04 eV, or more than its own size. Between two shapes of cell, for 120 donors and acceptors in r²SCAN, the dopant's effect on the Fermi level differed by a median of 0.006 eV (2% of its depth), and for one in ten by over 0.04 eV (9%). Its effect on the mass differed by under 4% of the mass for nine in ten. ", "r²SCAN, a meta-GGA": {"k_mesh": "3×3×3, through Γ", "spin": "It was run without spin.", "outcome": "Each dopant gives 1 free hole to the host's valence band, or 2.3×10²⁰ cm⁻³.", "gap_change_eV": -0.128, "conduction_edge": {"shift_eV": -0.124, "weight_kept_percent": 88, "on_the_dopant_percent": 1.8, "split_between": [{"shift_eV": -0.124, "weight_percent": 88}, {"shift_eV": 0.544, "weight_percent": 8}]}, "valence_edge": {"shift_eV": 0.004, "weight_kept_percent": 98, "on_the_dopant_percent": 0.6}, "free_holes": {"with_the_dopant": {"fermi_level_below_the_valence_edge_eV": 0.12, "optical_mass_in_electron_masses": 0.362, "unscreened_plasma_energy_eV": 0.926}, "undoped_in_a_uniform_background": {"gap_change_eV": 0.002, "fermi_level_below_the_valence_edge_eV": 0.127, "absorption_edge's_rise_eV": 0.249, "optical_mass_in_electron_masses": 0.355, "unscreened_plasma_energy_eV": 0.936}, "undoped_with_rigid_bands": {"fermi_level_below_the_valence_edge_eV": 0.128, "absorption_edge's_rise_eV": 0.248, "optical_mass_in_electron_masses": 0.354, "unscreened_plasma_energy_eV": 0.937, "states_at_the_fermi_level_per_eV_cm3": 2.7e+21}, "rigid_bands'_change_with_spin_orbit_coupling": {"fermi_level's_depth_eV": 0.124, "optical_mass_percent": 22}}, "band_at_the_fermi_surface": {"slope_over_the_undoped_band's": 0.98, "at_each_pair_of_k_points": [0.97, 0.98, 0.97, 0.98], "with_only_the_seven_nearest_put_down_to_the_array": 0.97, "with_the_array's_own_slowing": 0.96, "weight_kept_percent": 97, "on_the_dopant_percent": 0.5, "mostly_in_its_shell": "p", "on_the_replaced_atom_when_undoped_percent": 1.2}, "scattering_potential_for_holes_eV_ang3": 13.0, "notes": ["The conduction edge has fallen below the valence edge, so the gap is inverted."]}, "TASK, a meta-GGA made for band gaps": {"k_mesh": "3×3×3, through Γ", "spin": "It was run without spin.", "outcome": "Each dopant gives 1 free hole to the host's valence band, or 2.3×10²⁰ cm⁻³.", "gap_change_eV": -0.143, "conduction_edge": {"shift_eV": -0.138, "weight_kept_percent": 88, "on_the_dopant_percent": 2.3, "split_between": [{"shift_eV": -0.138, "weight_percent": 88}, {"shift_eV": 0.597, "weight_percent": 9}]}, "valence_edge": {"shift_eV": 0.005, "weight_kept_percent": 98, "on_the_dopant_percent": 0.6}, "free_holes": {"with_the_dopant": {"fermi_level_below_the_valence_edge_eV": 0.127, "optical_mass_in_electron_masses": 0.351, "unscreened_plasma_energy_eV": 0.941}, "undoped_in_a_uniform_background": {"gap_change_eV": 0.002, "fermi_level_below_the_valence_edge_eV": 0.134, "absorption_edge's_rise_eV": 0.254, "optical_mass_in_electron_masses": 0.344, "unscreened_plasma_energy_eV": 0.951}, "undoped_with_rigid_bands": {"fermi_level_below_the_valence_edge_eV": 0.134, "absorption_edge's_rise_eV": 0.252, "optical_mass_in_electron_masses": 0.343, "unscreened_plasma_energy_eV": 0.952, "states_at_the_fermi_level_per_eV_cm3": 2.6e+21}}, "band_at_the_fermi_surface": {"slope_over_the_undoped_band's": 0.98, "at_each_pair_of_k_points": [0.97, 0.98, 0.97, 0.98], "with_only_the_seven_nearest_put_down_to_the_array": 0.97, "with_the_array's_own_slowing": 0.96, "weight_kept_percent": 98, "on_the_dopant_percent": 0.5, "mostly_in_its_shell": "p", "on_the_replaced_atom_when_undoped_percent": 1.3}, "scattering_potential_for_holes_eV_ang3": 11.0}, "LAK, a meta-GGA made for gaps and bonding": {"k_mesh": "3×3×3, through Γ", "spin": "It was run without spin.", "outcome": "Each dopant gives 1 free hole to the host's valence band, or 2.3×10²⁰ cm⁻³.", "gap_change_eV": -0.14, "conduction_edge": {"shift_eV": -0.132, "weight_kept_percent": 87, "on_the_dopant_percent": 1.9, "split_between": [{"shift_eV": -0.132, "weight_percent": 86}, {"shift_eV": 0.477, "weight_percent": 10}]}, "valence_edge": {"shift_eV": 0.008, "weight_kept_percent": 98, "on_the_dopant_percent": 0.6}, "free_holes": {"with_the_dopant": {"fermi_level_below_the_valence_edge_eV": 0.119, "optical_mass_in_electron_masses": 0.369, "unscreened_plasma_energy_eV": 0.918}, "undoped_in_a_uniform_background": {"gap_change_eV": -0.001, "fermi_level_below_the_valence_edge_eV": 0.126, "absorption_edge's_rise_eV": 0.238, "optical_mass_in_electron_masses": 0.361, "unscreened_plasma_energy_eV": 0.928}, "undoped_with_rigid_bands": {"fermi_level_below_the_valence_edge_eV": 0.126, "absorption_edge's_rise_eV": 0.239, "optical_mass_in_electron_masses": 0.361, "unscreened_plasma_energy_eV": 0.928, "states_at_the_fermi_level_per_eV_cm3": 2.8e+21}}, "band_at_the_fermi_surface": {"slope_over_the_undoped_band's": 0.98, "at_each_pair_of_k_points": [0.97, 0.98, 0.97, 0.98], "with_only_the_seven_nearest_put_down_to_the_array": 0.97, "with_the_array's_own_slowing": 0.96, "weight_kept_percent": 97, "on_the_dopant_percent": 0.5, "mostly_in_its_shell": "p", "on_the_replaced_atom_when_undoped_percent": 1.2}, "scattering_potential_for_holes_eV_ang3": 13.0}, "no_result": {"HSE06": "It wasn't run in this cell."}}, "run_times": ["PBEsol relaxation of a doped cell in VASP, 6 runs (64 atoms): 217 to 603 s each on 16 vCPUs (AMD EPYC, Intel Xeon).", "r²SCAN relaxation of a doped cell in VASP, 3 runs (64 to 128 atoms): 1,043 to 10,991 s each on 32 vCPUs (AMD EPYC, Intel Xeon).", "r²SCAN bands of the doped cell in VASP (128 atoms): 8,031 s on 32 vCPUs (Intel Xeon).", "r²SCAN bands of the undoped cell in VASP (128 atoms): 13,236 s on 32 vCPUs (AMD EPYC).", "r²SCAN bands of the undoped cell with carriers in a uniform background in VASP (128 atoms): 7,414 s on 32 vCPUs (Intel Xeon).", "TASK bands of the doped cell in VASP (128 atoms): 8,935 s on 32 vCPUs (Intel Xeon).", "TASK bands of the undoped cell in VASP (128 atoms): 7,626 s on 32 vCPUs (Intel Xeon).", "TASK bands of the undoped cell with carriers in a uniform background in VASP (128 atoms): 11,280 s on 32 vCPUs (AMD EPYC).", "LAK bands of the doped cell in VASP (128 atoms): 6,810 s on 32 vCPUs (Intel Xeon).", "LAK bands of the undoped cell in VASP (128 atoms): 6,307 s on 32 vCPUs (Intel Xeon).", "LAK bands of the undoped cell with carriers in a uniform background in VASP (128 atoms): 13,114 s on 32 vCPUs (AMD EPYC).", "r²SCAN stress of the doped cell in VASP (128 atoms): 16,969 s on 32 vCPUs (AMD EPYC).", "r²SCAN stress of the undoped cell in VASP (128 atoms): 7,283 s on 32 vCPUs (Intel Xeon)."]}